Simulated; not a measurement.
{"formula": "BaEr2CoO5", "space_group": "Pnma", "property": "magnetic ordering temperature, exchange couplings and magnons", "method": {"name": "r²SCAN+U (U = 2.3 eV on Co) fit to collinear orders' energies, with a classical Monte Carlo", "program": "Our DFT code and UppASD 6.0.2", "known_error": "On oxides and fluorides with a U it was mostly too low, and came within a quarter of the measured ordering temperature for 7 of 9 in our first test but only 1 of 11 in a second, where it gave 0.1 to 2 times the measured one, and it was far too high for a ferromagnetic iodide."}, "notes": ["The couplings are from the energies of collinear orders, with the relaxed crystal held. 15 runs were made, in cells of up to 72 atoms. The k-meshes have 12 to 24 points.", "The magnons are from linear spin-wave theory without anisotropy.", "The Curie–Weiss temperature is much rougher than an ordering temperature, and can have the wrong sign where couplings compete.", "A coupling's neighbours are the number of such pairs that an atom of its first site has, on average.", "With the same couplings, quantum spins S would have mean-field and Curie–Weiss temperatures (S + 1)/S times as large as these classical ones.", "With a U the couplings and magnons may still be too strong. Classical spins order too low, which can hide that in the temperature.", "The remaining notes are on the crystal's structure and ground state.", "Er is calculated as trivalent, with its 4f electrons held in the core, so their moment and levels are left out. Its PAW file is pslibrary's, regenerated with an added f projector that was set by agreement with VASP.", "In our tests on oxides, the gap in r²SCAN with a U missed measured ones by 0.5 eV on average, and was about as often too wide as too narrow.", "r²SCAN+U can choose the wrong magnetic order, or give one to a crystal that really has none."], "structure": {"cell": {"a": 12.181, "b": 5.672, "c": 7.003}, "sites": [["Ba", "4c", 0.0994, 0.25, 0.0791], ["Er", "4c", 0.2083, 0.25, 0.6213], ["Er", "4c", 0.4257, 0.25, 0.9018], ["Co", "4c", 0.3468, 0.25, 0.307], ["O", "4c", 0.3973, 0.25, 0.5783], ["O", "8d", 0.0654, 0.5022, 0.6659], ["O", "8d", 0.2246, 0.4997, 0.3628]], "relaxed_in": "r²SCAN+U (U = 2.3 eV on Co)", "starting_structure": "a measured one from the Crystallography Open Database"}, "values": {"neel_temperature_without_4f_moments_K": 4.7, "mean_field_temperature_without_4f_moments_K": 7.0, "curie_weiss_temperature_without_4f_moments_K": -5.3, "model_keeps_the_order": true, "magnon_bandwidth_meV": 1.5, "fastest_magnon_speed_km_per_s": 0.92, "slowest_magnon_speed_km_per_s": 0.21, "mean_spins_with_what_they_induce_μB": {"Co": 3.0}, "chief_couplings": [{"pair": "Co–Co", "distance_Å": 5.09, "neighbours": 4, "spins": "half opposed", "J_meV": 0.11}, {"pair": "Co–Co", "distance_Å": 5.41, "neighbours": 2, "spins": "half opposed", "J_meV": -0.14}, {"pair": "Co–Co", "distance_Å": 5.67, "neighbours": 2, "spins": "opposed", "J_meV": -0.25}, {"pair": "Co–Co", "distance_Å": 6.14, "neighbours": 2, "spins": "parallel", "J_meV": 0.06}, {"pair": "Co–Co", "distance_Å": 6.36, "neighbours": 2, "spins": "half opposed", "J_meV": 0.03}, {"pair": "Co–Co", "distance_Å": 7.0, "neighbours": 2, "spins": "opposed", "J_meV": -0.03}, {"pair": "Co–Co", "distance_Å": 8.36, "neighbours": 4, "spins": "opposed", "J_meV": -0.29}]}, "ground_state": {"method": "r²SCAN+U", "program": "our DFT code", "energy_above_hull_meV_per_atom": 0, "magnetic_order_without_4f_moments": "antiferromagnetic"}, "notes_on_the_results": {"notes": ["They are fitted to E = −Σ J e·e over pairs of unit vectors, so a positive J favours parallel spins. There are 7 couplings, out to 8.4 Å, which take in those of longer bonds. The fit misses the energies by 0.00 meV per spin, where those energies span 1.8 meV per spin. The 4f spins of Er are left out, since those electrons are held in the core. So these results are for the other spins alone. In the real crystal the 4f spins couple to those, which can change the order, its temperature and its magnons, most where the other spins' own couplings are weak.", "All of one atom's couplings add up to: Co +1.82 meV. In such a sum each counts as positive where it favours this order. In the model, parallel spins lie 1.6 meV per spin above this order, with the structure held.", "In the model this order is stable against every small turn, so no spiral, canting or other order lies lower."]}, "run_times": {"this_property": ["Our DFT code, r²SCAN+U single point, 15 runs (spin-polarised): from 14 s (36 atoms, 24 k-points) to 94 s (72 atoms, 12 k-points) on 16 vCPUs (AMD EPYC), summing to 12 min.", "UppASD, classical Heisenberg Monte Carlo temperature scan with the model's ground state and spin waves (8 spins and 72 couplings per cell, supercells of some thousands of spins): 26 s on 16 vCPUs (AMD EPYC).", "Together these used 3.3 vCPU-hours."]}}